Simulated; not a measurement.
{"formula": "CsBaTaS4", "space_group": "P2_1/m", "property": "Bader charges", "method": {"name": "r²SCAN+rVV10, with Bader's analysis of the density", "program": "our DFT code", "known_error": "In our tests on over 100 crystals, our DFT code's and VASP's mean charges of an element differed by 0.01 e in the median, and by about 0.3 e at most, in perchlorates, where our DFT code's match a calculation with all the electrons."}, "notes": ["A Bader charge is not an oxidation state: in a salt it's usually smaller, and in an alloy it also counts how the atoms share the space.", "Our own script averages the atoms' charges, and gives any maximum of the density on a bond between two like atoms of a non-metal or metalloid to those atoms.", "The values leave out spin–orbit coupling.", "The remaining notes are on the crystal's structure and ground state.", "The gap in r²SCAN+rVV10 is typically 20 to 30% too narrow, by our tests."], "caution": "The crystal's structure or ground state is in some doubt; see the notes after the results.", "values": {"mean_charges_e": {"Cs": 0.84, "Ba": 1.51, "Ta": 2.03, "S": -1.09}, "mean_basin_volumes_Å3": {"Cs": 39.4, "Ba": 27.1, "Ta": 14.3, "S": 36.1}}, "structure": {"cell": {"a": 7.05, "b": 7.027, "c": 9.636, "beta": 108.9}, "sites": [["Cs", "2e", 0.1905, 0.25, 0.4234], ["Ba", "2e", 0.2734, 0.25, 0.96], ["Ta", "2e", 0.6919, 0.25, 0.8037], ["S", "2e", 0.8705, 0.25, 0.0473], ["S", "2e", 0.9006, 0.25, 0.6675], ["S", "4f", 0.5144, 0.006, 0.2421]], "relaxed_in": "r²SCAN+rVV10", "starting_structure": "a calculated one from the Alexandria database"}, "ground_state": {"method": "r²SCAN+rVV10", "program": "our DFT code", "energy_above_hull_meV_per_atom": 22, "magnetic_order": "none"}, "notes_on_the_results": {"notes": ["The remaining notes are on the crystal's structure and ground state.", "The crystal lies 22 meV per atom above another structure of this formula, one built by analogy with a form of RbBaTaS₄, in space group Pnma."]}, "run_times": {"this_property": ["Our DFT code, r²SCAN+rVV10 single point with Bader charges (14 atoms, 90 k-points): 19 s on 16 vCPUs (Intel Xeon)."]}}